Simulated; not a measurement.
{"fragment": "CH3NC(CH3)(O)NCH2", "formula": "C4H8N2O", "face": "Co(0001)", "about": "Part of a network of reactions for the thermal atomic layer deposition of Co on itself. The slab was cut from the crystal at rev-vdW-DF2's lattice (a = 2.478, c = 4.003 Å), and is 6.0 Å thick, with its lowest 50% of atoms held. It's a magnet in rev-vdW-DF2, with up to 1.7 μB on an atom, and the learned potentials that proposed its structures take no spin. In rev-vdW-DF2's tests of this slab with Cl, CO and an adatom, a finer k-mesh than the energies' moved an energy of adsorption by up to 0.02 eV (1.2%), a wider cell (where the site was the same) by 0.01 eV (0.7%), and more held layers by 0.02 eV (0.9%), where the percentages are of those energies' mean size. r²SCAN+rVV10 makes the clean slab a stronger magnet than rev-vdW-DF2 does (1.80 μB an atom against 1.67), and can stand apart on it: counted from CH₄ and H₂, it puts a C atom 0.67 eV higher, against at most 0.13 on the pure metals without spin.", "method": "Plane-wave PAW DFT. rev-vdW-DF2 made the structures and vibrations, from starts that learned potentials proposed, and r²SCAN+rVV10, optB88-vdW and RPBE are single points on those structures. optB88-vdW is close kin to rev-vdW-DF2, so their agreement shows little, and RPBE has no dispersion, so it binds large fragments too weakly. A star marks what is adsorbed. Each fragment is alone in its cell on a clean face, where a film that grows is crowded and rough. Energies are electronic, with no zero-point energy unless they say so. The slab is Co64, with its lowest 32 atoms held, in a cell of 0.85 nm² by 22.5 Å, with a dipole correction. Its k-mesh is 2×2 shifted for structures and 3×3 shifted for energies, which are extrapolated from a Gaussian smearing of 0.2 eV. Each energy had a search for lower electronic states. rev-vdW-DF2's also tested for a magnet, and the other methods have spin only where it found one. Free molecules and solids were relaxed in rev-vdW-DF2 too, in cells and meshes of their own, and each method has one cutoff for them and the slab. Atoms count as bonded within 1.22 times the sum of their covalent radii plus 0.1 Å, and hollows of different stacking aren't told apart. Wavenumbers are with the slab held still, so by the reduced mass the stretch of a bond to one of its atoms is too low, by up to about half where that atom is much the lighter.", "search": "The learned potential PET-MAD relaxed 112 starts, which were made by docking it at random sites. It then tried 96 changes to the lowest. Another learned potential relaxed 144 more starts. DFT relaxed 5 of the proposed structures.", "known_errors": ["Against 9 binding energies of H, O and small molecules on Ru, Rh and Ir, derived from measurements, the mean absolute error was 0.33 eV (29% of the mean size) in rev-vdW-DF2, 0.49 (43%) in r²SCAN+rVV10, 0.33 (29%) in optB88-vdW and 0.29 (25%) in RPBE. In rev-vdW-DF2, all of them were too strong. RPBE's error is mostly that of NH₃ and two alkanes, which it binds too weakly or not at all. In rev-vdW-DF2, 7 differences between them of over 0.2 eV (0.61 on average) were 25% off, and 100% had the right sign. So rev-vdW-DF2 missed our pass mark (0.2 eV and 25%, with differences under 50% off and 85% right in sign). Trends between faces are barely tested. No measured case had a halogen, a precursor or a large ligand, or was on Mo or a compound.", "A random 75 early fragments were searched again, about three times as hard and from another seed. In rev-vdW-DF2 that found a state over 0.1 eV lower (3% of a mean formation energy) in 6 of them, by at most 0.8 eV. The larger ones among them had had about 50 to 65 starts on PET-MAD, where later ones have 112."], "first_starts_that_became_something_else_on_PET-MAD": {"CH3NC(CH3)NCH2* + O*": 28, "CH2NC(CH3)(O)NCH2* + H*": 8, "CH3NC(CH3)O* + CH2N*": 8, "CH3C(O)NCH2* + CH3N*": 5, "others": 15}, "formation_energy_eV": {"reaction": "4 CH4(g) + 2 NH3(g) + H2O(g) → CH3NC(CH3)(O)NCH2* + 8 H2(g)", "rev-vdW-DF2": 4.49, "r²SCAN+rVV10": 4.94, "optB88-vdW": 4.44, "RPBE": 7.42, "range": "2.98 eV, 56% of their mean size (0.50 eV without RPBE)", "signs": "agree"}, "in_rev-vdW-DF2": {"bonded": "C to 2 Co; H to 1 Co; N to 2 Co (×2); O to 1 Co", "bonds_to_the_slab_Å": {"C1–Co(s)": [2.08, 2.11], "H2–Co(s)": [1.83], "N4–Co(s)": [1.96, 2.0], "O10–Co(s)": [1.89], "N11–Co(s)": [1.97, 2.05]}, "own_bonds_Å": {"C1–H2": 1.14, "C1–N4": 1.39, "N4–C5": 1.55, "C5–C6": 1.52, "C5–O10": 1.35, "C5–N11": 1.52, "N11–C12": 1.47}, "bader_charge_e": -1.3, "bader_charges_e": {"C1": 0.14, "N4": -0.97, "C5": 1.08, "C6": 0.03, "O10": -1.07, "N11": -0.96, "C12": 0.31}, "work_function_eV": {"clean": 5.21, "with_it": 4.18}, "d_band_centre_of_the_bonded_atoms_when_clean_eV": -1.39, "moment_of_the_cell_μB": {"clean": 106.89, "with_it": 105.75}, "largest_move_of_a_slab_atom_Å": 0.27, "wavenumbers_cm-1": "101 124 160 196 204 235 262 266 305 343 348 385 435 471 546 564 600 671 691 697 904 996 1024 1044 1062 1072 1076 1104 1155 1206 1344 1379 1392 1398 1420 1435 1439 2474 2852 2920 2949 2963 3014 3038 3042", "poses_and_their_eV_above_it_on_the_structures_mesh": [["C to 2 Co; H to 1 Co; N to 2 Co (×2); O to 1 Co", 0.0], ["C to 1 Co (×2); N to 2 Co (×2); O to 3 Co", 0.09], ["C to 1 Co; N to 2 Co (×2); O to 1 Co", 0.14], ["N to 1 Co; O to 2 Co; N to 2 Co", 0.15], ["C to 2 Co; N to 2 Co; O to 2 Co; N to 1 Co", 0.2]], "structure_Å": "C1 0.00 0.00 1.81; H2 -0.74 0.88 1.83; H3 0.77 0.14 2.57; N4 -0.61 -1.24 1.66; C5 0.09 -2.46 2.32; C6 -0.03 -2.37 3.84; H7 0.39 -1.44 4.25; H8 0.47 -3.23 4.29; H9 -1.10 -2.41 4.08; O10 -0.53 -3.57 1.87; N11 1.48 -2.35 1.74; C12 2.54 -1.98 2.70; H13 2.34 -1.05 3.24; H14 2.70 -2.79 3.43; H15 3.50 -1.85 2.16; Co(s) -0.48 1.01 0.03; Co(s) 0.81 -1.12 0.25; Co(s) -1.76 -1.24 0.08; Co(s) -0.56 -3.46 -0.01; Co(s) 1.97 -3.33 0.11"}, "run_times": ["a search for a fragment's poses with the learned potential PET-MAD (79 atoms): 778 s on 16 vCPUs (AMD EPYC).", "relaxations with a learned potential, and not DFT (79 atoms): 25 s on one shared H100.", "rev-vdW-DF2 relaxation of a slab, 6 runs (64 to 79 atoms): 82 to 614 s each on 16 vCPUs (AMD EPYC, Intel Xeon).", "rev-vdW-DF2 single point on a slab, with a search for lower electronic states, 4 runs (64 to 79 atoms): 138 to 335 s each on 16 vCPUs (AMD EPYC, Intel Xeon).", "r²SCAN+rVV10 single point on a slab, with a search for lower electronic states, 2 runs (64 to 79 atoms): 241 to 522 s each on 16 vCPUs (AMD EPYC, Intel Xeon).", "optB88-vdW single point on a slab, with a search for lower electronic states, 2 runs (64 to 79 atoms): 205 to 277 s each on 16 vCPUs (AMD EPYC, Intel Xeon).", "RPBE single point on a slab, with a search for lower electronic states, 2 runs (64 to 79 atoms): 124 to 166 s each on 16 vCPUs (AMD EPYC).", "rev-vdW-DF2 force constants of an adsorbate by finite differences in the DFT code, 3 runs (79 atoms): 649 to 776 s each on 16 vCPUs (AMD EPYC)."]}